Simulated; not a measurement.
{"formula": "TiWP", "space_group": "P-62m", "property": "orbital make-up of the electronic states", "method": {"name": "r²SCAN, with Löwdin's projections of the states", "program": "our DFT code", "known_error": "In our tests on 61 crystals, our DFT code and VASP agreed within 0.05 eV on a centre and 1 point on a share nine times in ten, but another choice of orbitals often changes a share by 10 to 60% of itself, and typically moves a centre by 0.1 eV, or by 0.3 for an early metal's d and 0.7 for a metal's p."}, "notes": ["Our DFT code projects the states on free atoms' orbitals, made orthogonal by Löwdin's method, and our own script averages over energy, so counts and shares are approximate.", "A shell's centre is the mean energy of the middle 80% of its filled states, over all its element's atoms, and its marks are the means around their 10% and 90% points. Its count includes its share of the bonds, so a formally empty shell has one too.", "Energies are from the Fermi level, and states are counted down to −17 eV. A shell may have gaps between its marks, so its centre is a mean and needn't be a level. Weight in a distant band can pull a mark far out, and the centre too.", "Densities of states are of both spins, and are converged to about 5%, except beside narrow peaks and in dips. Those at the Fermi level are averaged over about 0.1 eV, so beside a steep edge they take in its tail.", "The rest of the states lies in shells that aren't named, such as most elements' outer s, or in no orbital, as between the atoms. Most metals' empty p shells aren't projected on, so their neighbours' counts and shares take in part of that weight.", "These states are calculated without spin–orbit coupling, which would split W 5d."], "structure": {"cell": {"a": 6.728, "c": 3.279}, "sites": [["Ti", "3f", 0.4027, 0, 0], ["W", "3g", 0.7411, 0, 0.5], ["P", "1a", 0, 0, 0], ["P", "2d", "1/3", "2/3", 0.5]], "relaxed_in": "r²SCAN", "starting_structure": "a calculated one from the Alexandria database"}, "values": {"filled_shells": {"Ti 3d": {"electrons_per_atom": 3.0, "centre_eV": -2.3, "lower_mark_eV": -6.1, "upper_mark_eV": -0.6}, "W 5d": {"electrons_per_atom": 5.3, "centre_eV": -2.69, "lower_mark_eV": -6.8, "upper_mark_eV": -0.6}, "P 3p": {"electrons_per_atom": 3.6, "centre_eV": -5.11, "lower_mark_eV": -7.1, "upper_mark_eV": -2.2}}, "states_at_the_fermi_level_per_eV_per_atom": 0.33, "mean_states_per_eV_per_atom_in_ranges_from_the_fermi_level": {"−1.5 to 0 eV": 0.64, "−0.3 to 0 eV": 0.45, "0 to 0.3 eV": 0.31, "0 to 1.5 eV": 0.5}, "shares_at_the_fermi_level_percent": {"W 5d": 52, "Ti 3d": 35, "P 3p": 7, "the rest": 6}, "states_at_the_fermi_level_per_eV_per_atom_of_its_element": {"Ti 3d": 0.34, "W 5d": 0.51, "P 3p": 0.066}}, "ground_state": {"method": "r²SCAN", "program": "our DFT code", "energy_above_hull_meV_per_atom": 55, "magnetic_order": "none"}, "notes_on_the_results": {"notes": ["Within 1.5 eV of the Fermi level the density of states, per eV and atom and averaged over about 0.1 eV, is highest (1.14) at −0.75 eV. It stays above half of that from −1.13 to −0.43 eV. Within 1.5 eV of the Fermi level it is lowest (0.13) at +0.45 eV."]}, "run_times": {"this_property": ["Our DFT code, r²SCAN single point with density of states (9 atoms, 396 k-points, 2,420-point k-mesh for the density of states): 53 s on 4 vCPUs (AMD EPYC)."]}}